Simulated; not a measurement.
{"formula": "SrLa3NiCoO8", "space_group": "Pm", "property": "magnetic ground state among collinear orders", "method": {"name": "r²SCAN+U (U = 2.4 eV on Ni and 2.3 eV on Co)", "program": "dft", "known_error": "On oxides and halides with a U in our tests, it told rightly whether a magnet has a net moment or is an antiferromagnet in 158 of 184, missed measured ordered moments by 0.3 μB on average, and gave an order to 10 of 11 that really have none. Its competing phases and elements may have used any of our builds. Put on one zero, their energies agreed within 0.13 meV per atom in nine of ten, but about one magnetic run in fifty ended in another state."}, "notes": ["The moments are spins alone, and a site's is that within a sphere whose radius is about 0.4 of its atom's shortest bond.", "A label such as O1 counts that element's sites, in the structure's order.", "In our tests on oxides, the gap in r²SCAN with a U missed measured ones by 0.5 eV on average, and was about as often too wide as too narrow.", "With a U, an order of the d orbitals can distort a crystal far more than it really does."], "caution": "Some of these results are doubtful; see the notes after them.", "values": {"magnetic_order": "antiferromagnetic", "kind_of_order_is_decided_in_this_method": true, "net_moment_μB_per_formula_unit": 0.0, "site_moments_μB": {"Ni": [1.58, -1.58], "Co": [1.92, -1.92], "O1": [0.04, -0.04], "O2": [0.04, -0.04], "O3": [0.05, -0.05], "O4": [0.07, -0.07]}, "list_of_orders": [{"order": "the ground state's order (spins opposed in none of the Co–Ni pairs at 3.82 Å and all at 6.93 Å)", "energy_meV_per_magnetic_atom": -1.5}, {"order": "parallel spins", "energy_meV_per_magnetic_atom": 0}, {"order": "spins opposed in 1/4 of the Co–Ni pairs at 3.82 Å and 3/4 at 6.93 Å", "energy_meV_per_magnetic_atom": 16.5}, {"order": "spins opposed in half of the Co–Ni pairs at 3.82 Å and none at 6.93 Å", "energy_meV_per_magnetic_atom": 33}, {"order": "spins opposed in all of the Co–Ni pairs at 3.82 Å and none at 6.93 Å", "energy_meV_per_magnetic_atom": 100}, {"order": "Co opposed to Ni (spins opposed in all of the Co–Ni pairs at 3.82 Å and all at 6.93 Å)", "energy_meV_per_magnetic_atom": 100}]}, "structure": {"cell": {"a": 5.394, "b": 5.398, "c": 6.941, "beta": 112.86}, "sites": [["Sr", "1a", 0, 0, 0], ["La", "1a", 0.2801, 0, 0.5612], ["La", "1b", 0.5093, 0.5, 0.0075], ["La", "1b", 0.7798, 0.5, 0.5658], ["Ni", "1a", 0.6381, 0, 0.2787], ["Co", "1b", 0.1374, 0.5, 0.2766], ["O", "1a", 0.4677, 0, 0.9359], ["O", "1a", 0.8035, 0, 0.6129], ["O", "1b", 0.3229, 0.5, 0.6452], ["O", "1b", 0.9531, 0.5, 0.9286], ["O", "2c", 0.3893, 0.2593, 0.2878], ["O", "2c", 0.8997, 0.2577, 0.2916]], "relaxed_in": "r²SCAN+U (U = 2.4 eV on Ni and 2.3 eV on Co)", "starting_structure": "a calculated one from the Materials Project"}, "ground_state": {"method": "r²SCAN+U", "program": "dft", "energy_above_hull_meV_per_atom": 0}, "notes_on_the_results": {"notes": ["By their coarse meshes of k-points, the list's energies can be several meV off.", "The crystal's relaxation began in space group Amm2 with 14 atoms in the primitive cell, and didn't keep that symmetry.", "Spins are parallel out to 5.40 Å, and opposed in all of the Co–Ni pairs at 6.93 Å and in all of the Co–Co pairs at 6.94 Å. The spins form alternating (001) layers, 6.4 Å apart. The pairs that O bridges at over 140° are Co–O–Ni at 3.82 Å (175 to 176°), all parallel.", "This is the lowest state found from 14 collinear starts. The list's distances and energies, per Ni or Co atom, are from rougher runs with fewer k-points, on the structure relaxed from parallel spins. With the two compared states relaxed and with the full k-points, this state lies 1.5 meV per Ni or Co atom below parallel spins. The list leaves out further states, from +34 up.", "The electrons with a U may settle in several states, and this is the lowest that a search found in this cell. The orbitals with a U have less symmetry than the starting structure, and the atoms were free to follow."]}}